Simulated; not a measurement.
{"material": "amorphous La₅₄Ti₄₆ oxide", "nominal_atomic_percent": {"La": 19.78, "O": 63.37, "Ti": 16.85}, "how_its_cells_were_made": "The learned potential PET-MAD-S 1.6 cooled 6 melts of about 101 atoms (starting temperature 3400 to 4100 K) at 74 to 250 K/ps, with its pressure corrected to DFT's, to 45% of their starting temperature, and then to 300 K in a few ps. VASP, in r²SCAN+rVV10 without spin, then relaxed each glass's atoms and volume at 0 K. Springs kept the hot anions from pairing. So fast a quench leaves more disorder than a real glass has, and the composition may really crystallise or unmix.", "cell": "Number 5 of 6. One cell's values scatter about the glass's.", "atoms_in_the_cell": {"La": 20, "O": 64, "Ti": 17}, "structure": {"method": "A learned potential's quench, last relaxed in r²SCAN+rVV10 by our DFT code.", "cubic_cell_side_angstrom": 11.326, "positions_angstrom": {"La": [[4.06, 5.03, 7.6], [3.96, 6.85, 4.07], [1.88, 10.98, 4.49], [9.54, 2.34, 11.11], [6.68, 6.4, 1.5], [3.9, 1.35, 8.38], [4.62, 3.46, 0.27], [3.85, 8.93, 9.33], [7.02, 6.77, 6.39], [1.29, 3.7, 9.88], [7.43, 9.33, 3.66], [8.76, 9.37, 11.17], [10.15, 6.82, 3.28], [4.43, 9.31, 1.39], [9.98, 8.94, 6.46], [0.29, 0.21, 8.19], [1.89, 0.41, 0.48], [1.16, 3.28, 2.47], [4.54, 1.47, 3.27], [8.13, 1.17, 5.32]], "O": [[3.25, 10.95, 2.48], [0.79, 9.83, 6.29], [5.99, 1.58, 1.05], [8.57, 3.87, 9.38], [8.53, 7.86, 1.83], [6.58, 5.14, 8.22], [1.94, 1.14, 6.77], [8.21, 0.58, 11.19], [2.27, 2.27, 4.41], [1.82, 3.94, 7.25], [10.72, 5.09, 10.55], [2.28, 4.67, 0.61], [6.77, 0.37, 3.41], [6.47, 10.41, 0.93], [1.91, 1.31, 9.6], [4.15, 11.13, 5.15], [10.7, 2.34, 8.96], [2.17, 9.13, 0.63], [5.43, 5.34, 5.34], [6.78, 10.46, 5.9], [2.25, 7.05, 10.19], [5.46, 4.13, 2.67], [0.38, 0.8, 2.91], [8.75, 2.07, 2.1], [7.81, 5.46, 3.3], [8.63, 7.76, 4.96], [5.6, 7.99, 10.83], [0.72, 7.46, 7.78], [3.33, 9.02, 7.03], [6.15, 1.97, 9.68], [10.5, 4.91, 7.26], [1.62, 9.79, 9.31], [8.09, 6.9, 10.24], [7.04, 10.35, 9.64], [3.61, 3.61, 9.48], [8.08, 2.75, 7.17], [0.76, 4.41, 4.91], [8.4, 4.52, 0.77], [10.4, 4.47, 2.72], [0.4, 2.38, 0.44], [5.46, 8.22, 5.44], [0.88, 6.93, 1.79], [9.63, 10.73, 4.51], [5.81, 2.52, 4.9], [2.53, 6.36, 6.15], [10.78, 2.24, 6.3], [11.05, 10.49, 0.8], [10.41, 9.42, 8.88], [4.37, 11.14, 10.57], [0.06, 7.08, 5.36], [5.22, 10.57, 7.86], [8.83, 11.16, 7.39], [5.28, 3.0, 7.42], [7.82, 8.54, 7.68], [8.15, 3.33, 4.37], [11.28, 9.17, 3.0], [3.77, 6.82, 1.6], [10.91, 8.05, 11.05], [3.08, 2.22, 1.5], [2.5, 8.57, 4.54], [8.76, 10.57, 2.03], [5.8, 5.33, 10.81], [5.09, 7.14, 8.31], [5.7, 8.03, 2.85]], "Ti": [[6.19, 0.27, 10.73], [6.78, 3.29, 8.39], [7.5, 0.7, 1.76], [8.74, 3.92, 2.68], [0.7, 5.6, 6.24], [1.87, 8.25, 6.25], [2.27, 6.48, 0.62], [10.44, 10.81, 2.79], [9.01, 5.29, 10.5], [6.23, 6.68, 9.72], [7.31, 10.27, 7.78], [1.31, 2.7, 5.95], [4.9, 9.88, 6.14], [0.5, 8.36, 9.38], [9.85, 3.26, 7.62], [0.51, 8.77, 1.16], [6.33, 4.06, 4.27]]}}, "density": {"method": "The volume that VASP's r²SCAN+rVV10 gave after the learned potential's quench.", "known_error": "It was 4% from the measured density (root mean square) in 45 oxide glasses and dense films.", "g_per_cm3": 5.28}, "thermal_conductivity": {"method": "Calculated by the harmonic theory of Allen and Feldman, in r²SCAN+rVV10 without spin, by our plane-wave PAW DFT code. That relaxed the cell's atoms again at its volume, to 0.003 eV/Å, and found its force constants by perturbation theory, at 500 eV and Γ. They were interpolated to 4×4×4 wavevectors, with the long-ranged forces of the Born charges. A mode's diffusivity sums its couplings to the others by the heat flux, and we gave that sum's delta function a Gaussian's standard deviation of 1 meV, which is four spacings of the lower half of the modes. The modes have Bose–Einstein statistics, and the structure is frozen at every temperature. Anharmonicity, the long free paths of sound waves, any electrons' heat and a film's interfaces are left out.", "known_error": "It usually reads low, and it failed its check on films. For about 55 bulk oxide glasses at room temperature, it gave a median 0.8 of the measured value, and 0.65 to 1.1 for eight in ten. About a quarter of those were measured as diffusivities, which we multiplied by our own heat capacities. For 19 oxide and nitride films the median was 0.8 too, but that range was 0.5 to 1.6, and it predicted the changes between one laboratory's films no better than assuming none. In–Zn and In–Ga–Zn oxides read 0.45 to 0.75, and no oxide of Hf or Zr could be checked. Other temperatures are nearly unchecked, and the cold values can be much lower still, as Si₃N₄'s was at 100 K.", "at_300_k_w_per_m_k": 0.771, "along_x_y_and_z_at_300_k_w_per_m_k": [0.755, 0.79, 0.768], "by_temperature_w_per_m_k": {"100 K": 0.382, "150 K": 0.53, "200 K": 0.638, "250 K": 0.716, "300 K": 0.771, "400 K": 0.839, "500 K": 0.877, "600 K": 0.9}}, "dielectric_response": {"method": "Perturbation theory in r²SCAN+rVV10 by our DFT code, on a shifted 2×2×2 mesh, with the ions' part from the harmonic modes at Γ. One soft mode can dominate that part in a cell.", "known_error": "These weren't themselves checked against measurements. In 356 oxide cells both constants were a median 2% above those of a method in VASP, whose static constant erred by about 25% against measured oxides. That one was 1.6 to 1.8 times too high for five of nine films with much La or Zr, and only 0.4 to 0.6 of the four highest measured constants, those of Nb₂O₅, SrTa₂O₆, LaLuO₃ and a bismuth borate.", "electronic_dielectric_constant": 4.45, "static_dielectric_constant": 22.5, "mean_born_charges_e": {"La": 4.27, "O": -2.5, "Ti": 4.41}}, "notes_on_the_results": {"remarks": ["1 of the 6 melts showed Bragg peaks at first, and ended amorphous only when cooled again, faster."]}, "run_times": ["r²SCAN+rVV10 relaxation, perturbation theory with a field and Allen–Feldman sums in our DFT code (101 atoms): 754 s on 16 vCPUs (AMD EPYC)."]}